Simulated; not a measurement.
{"formula": "Cu2ZnGeS4", "space_group": "Pmn2_1", "property": "self-trapping of a carrier as a small polaron", "of": {"carrier": "electron"}, "method": {"name": "r²SCAN supercell at one k-point, searched from several distortions in PBEsol, with the carrier's self-interaction avoided by taking its energy from an orbital of the distorted, neutral cell and its forces from a run with a twentieth of it, and corrected for the cell's size", "program": "VASP 6.6.1, with our DFT code for the permittivities, and pydefect 0.10.1 for the correction", "known_error": "In 34 cases in oxides and halides, of which only three were free holes, it agreed with measurement on whether a carrier traps itself."}, "notes": ["A starting distortion around a single atom was calculated for Ge and Cu, and for no other element.", "Only a few of the crystal's bonds and sites were distorted, so a trap elsewhere isn't ruled out.", "The remaining notes are on the crystal's structure and ground state.", "A real form can lie above another if it is made at high pressure or temperature. DFT can also misrank two forms, as r²SCAN puts rutile above anatase, and hcp Co above bcc.", "r²SCAN puts Cu's and Ag's filled d levels too high, so such a compound's gap is typically 0.6 to 1.1 eV too narrow, and can close."], "caution": "The crystal's structure or ground state is in some doubt; see the notes after the results.", "structure": {"cell": {"a": 7.414, "b": 6.482, "c": 6.17}, "sites": [["Cu", "4b", 0.2492, 0.17, 0], ["Zn", "2a", 0, 0.3437, 0.4924], ["Ge", "2a", 0, 0.6672, 0.9924], ["S", "2a", 0, 0.341, 0.8723], ["S", "2a", 0, 0.678, 0.3571], ["S", "4b", 0.2441, 0.8379, 0.8686]], "relaxed_in": "r²SCAN", "starting_structure": "a calculated one from the Materials Project"}, "values": {"trapping_energy_eV": 0.0}, "ground_state": {"method": "r²SCAN", "program": "our DFT code", "energy_above_hull_meV_per_atom": 6, "magnetic_order": "none"}, "notes_on_the_results": {"notes": ["The supercell has 64 atoms, and its images lie 11.6 Å apart. In that cell, at one mean-value k-point, away from Γ, VASP relaxed two starting distortions with PBEsol, in which none bound the electron, and then the likeliest that hadn't stayed localised with r²SCAN. In r²SCAN, at that k-point, the undistorted cell's lowest empty orbital is 44% on S, 30% on Ge, 18% on Cu and 8% on Zn, counting only what lies within spheres about the atoms, which would miss much of it if it is s-like.", "No self-trapped electron was found. Held on and around one Ge (one with 4 S neighbours), it costs 0.3 eV more than a free one in PBEsol. From the likeliest other starting structure it spread too far to count as localised in both functionals, even when the forces that it exerts on the atoms were artificially increased. So the trapping energy is given as 0. A large polaron, wider than the cell, isn't ruled out.", "The remaining notes are on the crystal's structure and ground state.", "The crystal lies 6 meV per atom above another structure of this formula, one from our own calculations in space group I-4."]}, "run_times": {"this_property": ["Our DFT code, r²SCAN single point (16 atoms, 36 k-points): 16 s on 4 vCPUs (AMD EPYC).", "Our DFT code, r²SCAN DFPT Γ-point phonons, permittivity and Born charges with their ground state (16 atoms, 96 k-points, 294-point k-mesh for the density and further k-points of its own for the field's response): 3.4 min on 16 vCPUs (AMD EPYC).", "pydefect, finite-size charge corrections: 2 s on 4 vCPUs (Intel Xeon)."]}}